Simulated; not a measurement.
{"formula": "LaNi3", "space_group": "R-3m", "property": "surface energy and work function", "of": {"face": "(1 0 -1 1)", "terminations": ["La, with Ni at 0.35 Å beneath it as cut", "Ni, with La at 0.24 Å beneath it as cut"]}, "method": {"name": "r²SCAN on a slab", "program": "dft", "known_error": "In our r²SCAN tests on four faces of Fe and Ni, work functions were 0.25 to 1.0 eV too low, and Fe's mean surface energy matched measurement; other magnets' are untested."}, "notes": ["The slab was started in the crystal's magnetic order, and no other was tried at the face.", "The surface stress is rough: in our test on one face of a metal, it went from 0.8 to 1.9 N/m with the mesh and the thickness.", "The slab's two sides differ, so its energy and stress are their means, and any pair of numbers is in the order of the terminations.", "The slab is bare and stoichiometric. A learned potential (PET-OMat) chose its cut and starting positions, from which r²SCAN relaxed it, with its middle held. A reconstruction may have been missed, and no other thickness was tried."], "caution": "Some of these results are doubtful; see the notes after them.", "structure": {"cell": {"a": 5.013, "c": 24.851}, "sites": [["La", "3a", 0, 0, 0], ["La", "6c", 0, 0, 0.1378], ["Ni", "3b", 0, 0, 0.5], ["Ni", "6c", 0, 0, 0.3324], ["Ni", "18h", 0.1674, 0.8326, 0.2533]], "relaxed_in": "r²SCAN", "starting_structure": "a measured one from the Crystallography Open Database", "slab": {"atoms": 36, "thickness_A": 12.8, "surface_cell": {"a": 5.01, "b": 8.77, "gamma": 106.6}}}, "values": {"mean_surface_energy_J_per_m2": 1.45, "work_function_eV": [2.65, 3.14], "mean_tensile_surface_stress_averaged_over_directions_N_per_m": 3.1, "outer_atoms_move_out_from_slab_middle_A": [{"La": -0.23}, {"Ni": -0.24}]}, "ground_state": {"method": "r²SCAN", "program": "dft", "energy_above_hull_meV_per_atom": 7, "magnetic_order": "ferromagnetic", "kind_of_order_is_decided_in_this_method": false}, "notes_on_the_results": {"notes": ["The cut breaks 40.3 La–Ni (2.89 to 3.22 Å), 16.6 Ni–Ni (2.45 to 2.89 Å) and 7.1 La–La (3.23 to 3.43 Å) bonds per nm², for the two new faces together.", "Another cut of this face, which the learned potential puts about as low or lower, wasn't calculated to the end or failed a check.", "The remaining notes are on the crystal's structure and ground state.", "The magnetic order is undecided, since the lowest states are too close to rank with confidence. DFT often gives a metal weak moments that the real one lacks, so this one's may not be real."]}, "run_times": {"this_property": ["The learned potential PET-OMat, first guess at the structure, which DFT may not use (12 atoms): 10 s on 4 vCPUs (AMD EPYC).", "The learned potential PET-OMat, screening and relaxations of candidate slabs, 3 runs (at most 96 atoms): from 91 s (1 face) to 5.7 min (13 faces) on 16 vCPUs (AMD EPYC), summing to 9.3 min.", "r²SCAN relaxation in a fixed cell, 5 runs (spin-polarised, cell with vacuum): from 49 s (24 atoms, 64 k-points, 4 steps) to 29 min (72 atoms, 20 k-points, 24 steps) on 16 vCPUs (AMD EPYC), summing to 43 min.", "r²SCAN single point, 10 runs (spin-polarised): from 63 s (24 atoms, 121 k-points, cell with vacuum) to 10 min (36 atoms, 121 k-points, cell with vacuum) on 16 vCPUs (AMD EPYC), summing to 46 min.", "Together these used 26 vCPU-hours.", "These runs were for 5 cuts of its faces together."]}}